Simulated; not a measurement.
{"subject": "Diffusion of one Cu adatom on Ta(110) with Zn in a quarter of its top layer", "series": ["Adatoms on Ta(110) with Zn in a quarter of its top layer, in which the adatom changes", "Cu adatoms on Ta(110), with a solute in a quarter of its top layer, in which the solute changes"], "substrate": "The cell has Ta₆₀Zn₄ and one adatom, in 11.41 × 11.41 Å at 109°, and is 22.5 Å high. It was cut from the bcc crystal (a = 3.294 Å in r²SCAN+rVV10), with close-packed rows along x, and its lowest 32 atoms are held. The added element's arrangement is a chosen model, p(2×2), and wasn't compared with others, such as mixed, clustered or misfitted ones. The clean slab was relaxed in each semilocal method, also from one random shake, which found nothing lower by over 0.02 eV. No other reconstruction was tried, whatever the real face does.", "method": {"r²SCAN+rVV10": "Plane-wave PAW in the DFT code, with a cutoff of 450 eV (the middle of a smooth one), 3 × 3 k-points centred on Γ, Gaussian smearing of 0.15 eV extrapolated to zero, and a dipole correction. Sites and saddles were run without spin, unless a test of each found a lower magnetic state. Each site and saddle is converged to 0.03 eV/Å on DFT's own forces, and each saddle's DFT curvature along its path is negative or nearly zero, unless a doubt says otherwise. Forces had an SCF tolerance of 1e-6 eV an atom, which is looser than the default. Each energy had the default, and the program's search for lower electronic states.", "PBEsol": "Converged in the same way at its own lattice constant (-0.4%), with a cutoff of 420 eV. Its points began at r²SCAN+rVV10's, and it had no search of its own for other sites or paths.", "RPBE": "Converged in the same way at its own lattice constant (+1.4%), with a cutoff of 420 eV. r²SCAN+rVV10's points didn't give its barriers, so it had a search of its own, from those paths.", "search": "The learned potential PET-MAD-S v1.6.0, corrected to this case's 30 r²SCAN+rVV10 points, proposed the structures. From 13 unlike places it found 2 sites and traced 5 paths between sites, and 4 exchanges with one surface atom, of which DFT followed the lowest if it came within about 0.6 eV of the hops. Every energy here is DFT's, but which sites a saddle joins, and the stability of each point in other directions, rest on that corrected potential.", "left_out": "The energies have no zero-point or thermal part, and no spin–orbit coupling. The cell is neutral, and the surface has no defects but those named."}, "known_errors": ["No measurement on a strained, capped, alloyed or partly covered metal was compared. Against 87 measured barriers on flat faces, mostly of metals, r²SCAN+rVV10's median error is 26% (0.08 eV), more often too high than too low, which misses our mark of 20%. Between cases that share an adatom or a substrate and differ by over 0.1 eV, it has the right order in 169 of 186 pairs, with a mean error of 47% of the mean difference. The measurements have errors too, and those of different laboratories sometimes differ severalfold. On the 67 that all three have, the median errors are 25% in r²SCAN+rVV10, 26% in PBEsol and 19% in RPBE.", "Against 26 measured adsorption energies of metal atoms, nearly all on metals, r²SCAN+rVV10's median error is 26% (0.53 eV; always guessing the measured median gives 15%), and it binds too strongly in 21. That misses our mark of 10%.", "A harder search from other starts, begun on another potential, was made for 24 random cases of this sort. It changed none of 31 barriers by over 0.03 eV, and 2 more had a value in only one of the searches. Rearranged structures are only met by chance, and it met one over 0.1 eV below the usual search's lowest in 1 of those cases. In one its lowest site was 1.6 eV (20%) higher.", "In 15 random cases on flat metals, two more layers with a finer k-mesh and more vacuum changed barriers by a mean of 0.01 eV (2% of their mean size) and at most 0.03 eV, and adsorption energies by a mean of 0.04 eV (1% or less of their mean size) and at most 0.14 eV. In 1 case the larger cell gave no barrier. In one more the two cells' lowest sites were unlike structures, 2.8 eV apart.", "In 11 random cases on flat metals, a wider cell changed barriers by a mean of 0.01 eV (3% of their mean size) and at most 0.07 eV, and adsorption energies by a mean of 0.04 eV (1% of their mean size) and at most 0.11 eV. In one more the two cells' lowest sites were unlike structures, 1.1 eV apart."], "meanings": "An adsorption energy is from the clean slab and the free atom, and is negative where the atom binds. A barrier for hopping is the highest saddle on the lowest route that was found from the adatom's lowest site to a copy of it, less that site's energy. A structure counts as rearranged, and not as a site, if an atom of the slab has left its place, or if the adatom lies over 2 Å below where it would touch the slab from above (by covalent radii). In an exchange the adatom takes a surface atom's place, and that atom becomes the adatom. Its barrier also counts from the lowest site.", "doubts": ["Some of these results are doubtful; see the notes after them."], "energies_eV": {"barrier for hopping, in the easiest direction": {"r²SCAN+rVV10": 0.511, "PBEsol": 0.492, "RPBE": 0.41}, "barrier for exchange with a surface atom": {"r²SCAN+rVV10": 0.87, "PBEsol": 0.835, "RPBE": 0.73}, "adsorption energy": {"r²SCAN+rVV10": -3.914, "PBEsol": -3.837, "RPBE": -3.096}, "adsorption energy in the rearranged structure": {"r²SCAN+rVV10": -4.064}}, "agreement_between_methods": ["The barrier for hopping spans 0.101 eV among these 3 methods, or 21% of their mean size.", "The adsorption energy spans 0.818 eV among these 3 methods, or 23% of their mean size.", "Of the easiest hop and exchange, the easiest hop is lower in r²SCAN+rVV10, PBEsol and RPBE.", "They agree on the sign of each energy that more than one of them gives."], "rates_per_second": {"about": "At 25, 100, 250 and 400 °C, for crossing one copy of that saddle from the site that its barrier counts from, by transition-state theory with no tunnelling or recrossing. Every method takes r²SCAN+rVV10's prefactors, which treat the adatom alone, on a held slab, as a quantum harmonic oscillator. The prefactors haven't been checked against measurements, and an error of 0.1 eV in a barrier changes a rate 49-fold at 25 °C and 5.6-fold at 400 °C.", "hopping, in the easiest direction": {"prefactor": "2.9e12, 2.9e12, 2.9e12, 2.9e12 (from vibrations of 2.7, 3.9 and 4.9 THz at the site, and 3.3 and 5.4 THz across the saddle)", "r²SCAN+rVV10": "6.7e3, 3.7e5, 3.5e7, 4.3e8", "PBEsol": "1.4e4, 6.6e5, 5.3e7, 6.0e8", "RPBE": "3.4e5, 8.5e6, 3.3e8, 2.5e9", "fastest_over_slowest": "51, 23, 9.4, 5.7"}, "exchange with a surface atom": {"prefactor": "2.9e12, 2.9e12, 2.9e12, 2.9e12 (assumed to be that for hopping in the easiest direction, so these rates may be tenfold off or more)", "r²SCAN+rVV10": "5.8e-3, 5.2e0, 1.2e4, 8.9e5", "PBEsol": "2.2e-2, 1.5e1, 2.6e4, 1.6e6", "RPBE": "1.3e0, 4.0e2, 2.7e5, 1.0e7", "fastest_over_slowest": "2.3e2, 78, 22, 11"}}, "routes_in_r²SCAN+rVV10": {"barrier for hopping, in the easiest direction": "Routes of this height span the whole plane. On the corrected potential one of them has 2 moves, of 2.8 and 3.0 Å, and advances by (-1.9, 5.4) Å.", "barrier for exchange with a surface atom": "On the corrected potential the Zn atom that is pushed out ends 2.7 Å from where the adatom was."}, "sites_and_saddles_in_r²SCAN+rVV10": {"lowest site": {"place": "0.2 Å from a long bridge (the lattice's own site)", "nearest_neighbours_A": "1 Zn at 2.40, 1 Ta at 2.59, 2 Ta at 2.72", "height_over_the_clean_slab's_outermost_atom_A": 1.58, "most_displaced_atom_of_the_slab": "Zn, by 0.25 Å", "adatom's_Bader_charge_e": -0.44, "adatom's_Hirshfeld_moment_muB": 0.0, "change_in_the_work_function_eV": -0.04, "atoms_around_the_adatom_A": "Cu 0.00 0.00 0.00; Zn 0.99 1.40 -1.69; Ta -1.20 -1.69 -1.55; Ta 1.64 -1.41 -1.65; Ta -1.88 1.07 -1.65; Ta -0.14 -0.20 -3.81"}, "saddle of the hop": {"energy_over_the_lowest_site_eV": 0.511, "place": "0.3 Å from a short bridge", "nearest_neighbours_A": "2 Ta at 2.52", "height_over_the_clean_slab's_outermost_atom_A": 1.97, "most_displaced_atom_of_the_slab": "Ta, by 0.08 Å", "adatom's_Bader_charge_e": -0.4, "adatom's_Hirshfeld_moment_muB": 0.0, "change_in_the_work_function_eV": -0.13, "adatom's_rough_share_of_the_motion_along_the_path": 0.95, "atoms_around_the_adatom_A": "Cu 0.00 0.00 0.00; Ta 1.52 0.28 -1.99; Ta -1.42 0.25 -2.07; Zn -0.46 -2.42 -2.03; Ta 0.50 2.93 -2.01; Ta 2.39 -2.41 -2.07"}, "saddle of the exchange": {"energy_over_the_lowest_site_eV": 0.87, "nearest_neighbours_A": "1 Zn at 2.30, 1 Ta at 2.58, 1 Ta at 2.59, 1 Ta at 2.62", "height_over_the_clean_slab's_outermost_atom_A": 1.13, "most_displaced_atom_of_the_slab": "Zn, by 1.81 Å, with its neighbours 1 Cu at 2.30, 1 Ta at 2.67, 2 Ta at 2.75 Å", "adatom's_Bader_charge_e": -0.59, "adatom's_Hirshfeld_moment_muB": 0.0, "change_in_the_work_function_eV": 0.11, "adatom's_rough_share_of_the_motion_along_the_path": 0.61, "atoms_around_the_adatom_A": "Cu 0.00 0.00 0.00; Zn 1.33 1.87 0.19; Ta -2.09 0.87 -1.26; Ta 1.52 -1.67 -1.26; Ta -1.37 -1.94 -1.11; Ta -0.26 -0.38 -3.28; Ta -0.20 3.64 -1.25; Ta 3.50 1.02 -1.25"}, "end of the exchange": {"nearest_neighbours_A": "1 Zn at 2.36, 1 Ta at 2.54, 1 Ta at 2.70, 2 Ta at 2.73, 2 Ta at 2.93", "height_over_the_clean_slab's_outermost_atom_A": -0.3, "most_displaced_atom_of_the_slab": "Zn, by 2.09 Å, with its neighbours 1 Cu at 2.36, 1 Ta at 2.68, 2 Ta at 2.87 Å", "place": "in the place of the atom that it pushed out", "adatom's_Bader_charge_e": -0.8, "adatom's_Hirshfeld_moment_muB": 0.0, "change_in_the_work_function_eV": -0.06, "atoms_around_the_adatom_A": "Cu 0.00 0.00 0.00; Zn 0.80 1.14 1.90; Ta -0.89 -1.26 -2.02; Ta 1.07 1.52 -1.95; Ta 1.06 -2.51 0.20; Ta -2.72 0.16 0.20; Ta -0.81 2.80 0.21; Ta 2.92 0.18 0.21; Ta -1.80 1.49 -2.00; Ta 2.00 -1.20 -2.00; Ta -1.79 -2.53 0.29; Ta 2.05 2.91 0.33"}, "other site 1": {"energy_over_the_lowest_site_eV": 0.036, "place": "a long bridge (the lattice's own site)", "nearest_neighbours_A": "2 Ta at 2.56, 1 Ta at 2.82", "height_over_the_clean_slab's_outermost_atom_A": 1.75, "most_displaced_atom_of_the_slab": "Ta, by 0.11 Å", "adatom's_Bader_charge_e": -0.46, "adatom's_Hirshfeld_moment_muB": 0.0, "change_in_the_work_function_eV": -0.11, "atoms_around_the_adatom_A": "Cu 0.00 0.00 0.00; Ta -0.98 -1.45 -1.86; Ta 1.04 1.41 -1.86; Ta -1.83 1.29 -1.71; Zn 1.87 -1.32 -1.78; Ta 0.03 -0.02 -4.00"}}, "in_the_other_searches": {"RPBE": {"lowest site": {"place": "0.3 Å from a long bridge (the lattice's own site)", "nearest_neighbours_A": "2 Ta at 2.65, 1 Ta at 2.77", "size_of_the_adatom's_moment_muB": 0.0}, "saddle of the easiest hop": {"place": "0.3 Å from a short bridge", "nearest_neighbours_A": "1 Ta at 2.59, 1 Ta at 2.60", "size_of_the_adatom's_moment_muB": 0.0}}}, "clean_surface": {"work_function_eV": {"r²SCAN+rVV10": 4.52, "PBEsol": 4.47, "RPBE": 4.23}, "top_layer's_d_band_centre_from_the_Fermi_level_eV": {"r²SCAN+rVV10": {"Ta": 1.06, "Zn": -6.97}}}, "free_atom": {"moment_muB": {"r²SCAN+rVV10": 1.0, "PBEsol": 1.0, "RPBE": 1.0}}, "notes_on_the_results": {"doubts": ["The search met a structure in which the atom has gone beneath the surface, or displaced or reacted with its atoms, and which is 0.15 eV lower in r²SCAN+rVV10. So any barriers are those of a metastable adatom. In r²SCAN+rVV10 that structure is the exchange's end."]}, "run_times": ["r²SCAN+rVV10 relaxation of a bulk metal in the DFT code (1 atoms): 12 s on 8 vCPUs (AMD EPYC).", "r²SCAN+rVV10 relaxation of a clean slab (64 atoms): 947 s on 16 vCPUs (AMD EPYC).", "search for sites and paths on the learned potential PET-MAD-S v1.6.0 (65 atoms): 374 s on 8 vCPUs (AMD EPYC).", "r²SCAN+rVV10 single points that steer the search in the DFT code, 5 runs (65 atoms): 84 to 699 s each on 16 vCPUs (AMD EPYC, AMD EPYC 9755, Intel Xeon).", "search for sites and paths on the learned potential PET-MAD-S v1.6.0, corrected to the DFT points so far, 9 runs (65 atoms): 195 to 662 s each on 8 vCPUs (AMD EPYC, Intel Xeon).", "r²SCAN+rVV10 points that settle a minimum, and its search for lower states, in the DFT code, 3 runs (65 atoms): 1,209 to 2,506 s each on 16 vCPUs (AMD EPYC, Intel Xeon).", "r²SCAN+rVV10 points that settle a saddle, and its search for lower states, in the DFT code, 3 runs (65 atoms): 1,974 to 2,284 s each on 16 vCPUs (Intel Xeon, Intel Xeon 6975P-C).", "r²SCAN+rVV10 single point of a clean slab, with the search for lower states, in the DFT code (64 atoms): 3,345 s on 16 vCPUs (Intel Xeon).", "r²SCAN+rVV10 states of a free atom in the DFT code (1 atoms): 31 s on 8 vCPUs (AMD EPYC).", "r²SCAN+rVV10 single points for the adatom's vibrations in the DFT code, 2 runs (65 atoms): 1,151 to 1,163 s each on 16 vCPUs (AMD EPYC 9755, Intel Xeon).", "PBEsol relaxation of a bulk metal in the DFT code (1 atoms): 8 s on 8 vCPUs (AMD EPYC).", "PBEsol relaxation of a clean slab, 2 runs (64 atoms): 82 to 552 s each on 16 vCPUs (AMD EPYC, Intel Xeon).", "PBEsol single point of a clean slab, with the search for lower states, in the DFT code (64 atoms): 881 s on 16 vCPUs (Intel Xeon).", "PBEsol states of a free atom in the DFT code (1 atoms): 11 s on 8 vCPUs (AMD EPYC).", "PBEsol points that settle a minimum, and its search for lower states, in the DFT code, 2 runs (65 atoms): 532 to 1,016 s each on 16 vCPUs (AMD EPYC, Intel Xeon).", "PBEsol points that settle a saddle, and its search for lower states, in the DFT code, 3 runs (65 atoms): 610 to 1,302 s each on 16 vCPUs (AMD EPYC, Intel Xeon).", "RPBE relaxation of a bulk metal in the DFT code (1 atoms): 9 s on 8 vCPUs (AMD EPYC).", "RPBE relaxation of a clean slab, 2 runs (64 atoms): 65 to 2,126 s each on 16 vCPUs (Intel Xeon).", "RPBE single point of a clean slab, with the search for lower states, in the DFT code (64 atoms): 1,277 s on 16 vCPUs (Intel Xeon Platinum 8375C).", "RPBE states of a free atom in the DFT code (1 atoms): 11 s on 8 vCPUs (AMD EPYC).", "RPBE points that settle a minimum, and its search for lower states, in the DFT code, 3 runs (65 atoms): 562 to 1,595 s each on 16 vCPUs (AMD EPYC, AMD EPYC 9755).", "RPBE points that settle a saddle, and its search for lower states, in the DFT code, 3 runs (65 atoms): 622 to 773 s each on 16 vCPUs (AMD EPYC, Intel Xeon).", "RPBE single points that steer the search in the DFT code, 2 runs (65 atoms): 293 to 516 s each on 16 vCPUs (AMD EPYC, Intel Xeon)."]}